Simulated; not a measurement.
{"formula": "HgAs2", "space_group": "P-3m1", "property": "infrared spectrum", "method": {"name": "r²SCAN+rVV10, from the harmonic vibrations at Γ and the Born charges, with the response to a field in r²SCAN", "program": "dft", "known_error": "In our tests of r²SCAN on 200 measured infrared and Raman lines of 41 crystals, half of the frequencies were within 1.6% and nine in ten within 7%, soft ones worst, but no intensity was compared with a measurement."}, "notes": ["By symmetry, the optical modes are A1g + Eg, seen in Raman spectra alone; and A2u + Eu, seen in infrared spectra alone.", "Only a few kinds of bond are examined in naming a mode's motion, so it may also stretch others.", "The lines are at their harmonic, transverse frequencies. Stability away from Γ wasn't calculated. Intensities are areas, averaged over directions and for a mole of the formula as it's written. A relative one has the largest as 100, and is null where symmetry forbids the line. Brackets give the direction of the field that is absorbed. Only the main shares of the kinetic energy are given.", "The values leave out spin–orbit coupling.", "The remaining notes are on the crystal's structure and ground state.", "With spin–orbit coupling a gap in r²SCAN+rVV10 is usually too narrow, so it needn't be nearer the real one than the gap without."], "caution": "Some of these results are doubtful; see the notes after them.", "structure": {"cell": {"a": 3.551, "c": 7.384}, "sites": [["Hg", "1a", 0, 0, 0], ["As", "2d", "1/3", "2/3", 0.4067]], "relaxed_in": "r²SCAN+rVV10", "starting_structure": "a calculated one from the Alexandria database"}, "values": {"infrared_active_lines": 2, "strongest_line_cm-1": null}, "ground_state": {"method": "r²SCAN+rVV10", "program": "dft", "energy_above_hull_meV_per_atom": 38, "magnetic_order": "none"}, "notes_on_the_results": {"notes": ["In r²SCAN+rVV10 the gap is only 0.23 eV, under the 0.3 eV that we ask of an infrared spectrum. So the spectrum's numbers are only as calculated, and none but the number of lines counts as a value.", "The second strongest line, at 16 cm⁻¹, is 96% as strong as the strongest, so a small error could make them change places.", "The Born charges, as means over directions and each element's atoms, are 0.01 for Hg and −0.01 for As.", "The lowest vibration at Γ, at 16 cm⁻¹, is too near zero to tell whether the crystal would distort.", "The remaining notes are on the crystal's structure and ground state.", "In r²SCAN+rVV10, a gap as narrow as this crystal's is often half the real one, or less."]}, "run_times": {"this_property": ["r²SCAN+rVV10 finite-difference Γ-point phonons with their ground state (3 atoms, 375 k-points): 18 s on 4 vCPUs (AMD EPYC 9R45).", "r²SCAN DFPT permittivity and Born charges with their ground state (3 atoms, 375 k-points, 1,536-point k-mesh for the density and further k-points of its own for the field's response): 6.7 min on 4 vCPUs (AMD EPYC 7R43).", "Together these used 28 vCPU-minutes."]}}